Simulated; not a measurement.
{"formula": "Ba2Zn7F18", "space_group": "P-1", "property": "lattice thermal conductivity", "of": {"temperature_K": 600}, "method": {"name": "the phonons' Boltzmann equation with three-phonon, four-phonon and isotope scattering, and wave-like tunnelling between branches, on forces from r²SCAN", "program": "The DFT code, phono3py 4.13 and FourPhonon 1.3, with our own scripts for the force constants", "known_error": "In our tests near 300 K, some in PBEsol, crystals that were too anharmonic for this method or had imaginary modes came out at 0.3 to 4 times the measured value."}, "notes": ["An element's sites are numbered in the order in which the structure lists them.", "Wavevectors q are in the reciprocal axes of the conventional cell.", "The remaining notes are on the crystal's structure and ground state.", "The gap of a halide in r²SCAN is typically 25 to 35% too narrow, by our tests."], "caution": "Some of these results are doubtful; see the notes after them.", "values": {"conductivity_W_per_m_K": null}, "structure": {"cell": {"a": 7.015, "b": 7.298, "c": 7.484, "alpha": 94.25, "beta": 92.98, "gamma": 116.28}, "sites": [["Ba", "2i", 0.3152, 0.689, 0.1316], ["Zn", "1a", 0, 0, 0], ["Zn", "2i", 0.1792, 0.3804, 0.6941], ["Zn", "2i", 0.1913, 0.8717, 0.6794], ["Zn", "2i", 0.391, 0.2693, 0.3773], ["F", "2i", 0.0803, 0.283, 0.9299], ["F", "2i", 0.0925, 0.126, 0.263], ["F", "2i", 0.101, 0.6048, 0.7832], ["F", "2i", 0.1107, 0.7736, 0.4244], ["F", "2i", 0.2835, 0.0093, 0.9442], ["F", "2i", 0.2994, 0.1769, 0.6227], ["F", "2i", 0.3194, 0.5119, 0.4726], ["F", "2i", 0.4797, 0.561, 0.8233], ["F", "2i", 0.4982, 0.9264, 0.6838]], "relaxed_in": "r²SCAN", "starting_structure": "a measured one from the Crystallography Open Database"}, "ground_state": {"method": "r²SCAN", "program": "dft", "energy_above_hull_meV_per_atom": 0, "magnetic_order": "none"}, "notes_on_the_results": {"notes": ["The conductivity isn't settled, since in displacements as large as thermal motion's at 600 K the cubic forces are 32.4% of the harmonic ones, and we trust force constants of the lattice at rest only up to 30%. The fitted force constants give no imaginary phonon.", "Its phonons' widths are on average 10.8% of their frequencies, where we trust this perturbation theory only up to 8%. The solution itself came to 1.25 W/(m K), as a mean over directions. That and the figures below may be far off, and count as no values. In our tests, crystals that were too anharmonic mostly came out at 0.4 to 0.9 times their measured conductivities, but CuI at 4 times. The force constants were fitted to the forces in 142 randomly displaced supercells, with Born charges found by perturbation theory with r²SCAN.", "By direction, the solution came to 1.22 W/(m K) along a, 1.29 along b and 1.25 along c, and its principal values are 1.13, 1.29 and 1.33. The lowest lies 41° from the normal to b and c.", "The heat capacity is 3.17 MJ/(m³ K). In displacements as large as classical thermal motion's, the cubic forces are 32% of the harmonic ones. The strongest bonds set that figure, which says little of a loosely held atom. Over all the modes, most of which carry little heat, the phonons' widths are on average 10.8% of their frequencies. Four-phonon collisions make 14% of the scattering of those that carry the heat.", "Half of the heat is carried by phonons below 41 cm⁻¹, and nine tenths below 157, in a spectrum that reaches 526. Half is carried by free paths of over 7.8 nm, in modes that hold 0.44% of the heat capacity. Half is carried by phonons that are faster than 2.3 km/s, and half by those that live longer than 2.7 ps. These medians follow whichever modes still carry the heat, so more scattering can raise them.", "By frequency, in steps of 50 cm⁻¹ from zero, the shares of the heat are 59, 26, 5, 2, 2 and 2%, with 4% above 300. By branch, counted from the lowest at each wavevector, the first 6 carry 27, 28, 22, 2, 2 and 1%, and the other 75 together 19%.", "These are the 8 modes with the largest shares of the heat on this mesh of 245 wavevectors, each with its number of equivalent wavevectors, its frequency, speed and lifetime, and their joint share: branch 3 at q = (1/7, 0, 0), ×2, 37 cm⁻¹, 4.7 km/s, 5.3 ps, 3.2%; branch 3 at q = (0, 1/7, 0), ×2, 35 cm⁻¹, 4.6 km/s, 5.2 ps, 3.0%; branch 3 at q = (0, 0, 1/5), ×2, 40 cm⁻¹, 4.3 km/s, 4.1 ps, 3.0%; branch 3 at q = (1/7, −1/7, 0), ×2, 38 cm⁻¹, 4.7 km/s, 4.3 ps, 2.7%; branch 2 at q = (1/7, 0, 0), ×2, 20 cm⁻¹, 2.5 km/s, 12 ps, 2.1%; branch 1 at q = (0, 1/7, 0), ×2, 18 cm⁻¹, 2.5 km/s, 12 ps, 2.1%; branch 2 at q = (1/7, −1/7, 0), ×2, 21 cm⁻¹, 2.6 km/s, 11 ps, 2.1%; branch 2 at q = (0, 0, 1/5), ×2, 23 cm⁻¹, 2.5 km/s, 8.2 ps, 2.1%. The modes nearest Γ also stand for the longer waves that the mesh misses, so their shares, and those of the lowest frequencies, depend on the mesh.", "It would be 7% higher without four-phonon scattering, the same with one isotope of each element, and the same by relaxation times. Tunnelling between modes gives 55% of it, or 0.68 W/(m K), which is left out of the shares of the heat above. Our own correction for the longest sound waves, which phono3py's mesh samples poorly, gives 8% of the conductivity. In grains of 100 nm, whose walls scatter every phonon, it is 1.19 W/(m K), or 95% as much. Of the heat in those grains, tunnelling aside, half is carried below 45 cm⁻¹ and nine tenths below 180, and the lowest three branches carry 74%. With the bulk crystal's tunnelling, the conductivity within such a grain is 1.15 W/(m K) along a, 1.22 along b and 1.20 along c. Tunnelling isn't calculated again for the mean values without four-phonon scattering, with one isotope of each element and in grains, but is held at 0.68 W/(m K).", "By the fitted force constants, the lowest optical mode at Γ is 70 cm⁻¹, with 88% of its kinetic energy on Ba; and the lowest mode of the waves that double the cell, at q = (0, 0, 1/2), is 49 cm⁻¹, moving the atoms mostly along b, with 40% of its kinetic energy on Ba, 39% on Zn (13% on Zn2 and 10% on Zn1) and 22% on F.", "At 600 K its phonons are strongly damped. Heat then also shifts their frequencies, which is left out, and can change the value by a third or more.", "A separate calculation of its harmonic spectrum, by frozen waves, found no imaginary mode at its own wavevectors."]}, "run_times": {"this_property": ["Drawing of randomly displaced supercells: 7 s on 4 vCPUs (Intel Xeon).", "r²SCAN single point, 142 runs: from 9 s (81 atoms, 4 k-points) to 44 s (135 atoms, 2×2×2 k-mesh) on 16 vCPUs, summing to 45 min.", "r²SCAN single point, 4 runs (81 atoms, 2 k-points): 15 to 22 s each on 4 vCPUs (AMD EPYC), summing to 76 s.", "r²SCAN DFPT permittivity and Born charges with their ground state (27 atoms, 36 k-points, further k-points of its own for the field's response): 30 s on 16 vCPUs (AMD EPYC).", "phono3py and FourPhonon, phonon Boltzmann transport with three-phonon scattering and randomly sampled four-phonon processes, after a fit of force constants to given forces (27 atoms, 245 three-phonon q-points): 19 min on 16 vCPUs (AMD EPYC).", "Together these used 17 vCPU-hours."]}}